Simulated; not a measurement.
{"formula": "LiSrAlF6", "space_group": "P-31c", "property": "band gap", "method": {"name": "HSE06, without phonons or spin–orbit coupling, but for the values that name the coupling", "program": "dft"}, "notes": ["HSE06's band edges were sought on its k-mesh, at points where the ground state's bands lie at or near their edges, and where its own levels pointed to a narrower gap. So a place that symmetry doesn't fix is usually taken from those bands, and is only rough.", "Coordinates of k are in the reciprocal axes of the conventional cell."], "values": {"band_gap_eV": 9.75, "gap_type": "indirect", "valence_top_at": "near k = (0.21, 0.21, 0.33)", "conduction_bottom_at": "Γ", "least_direct_gap_eV": 9.79, "least_direct_gap_at": "Γ", "band_gap_with_spin_orbit_eV": 9.75}, "measured": ["Measured: optical gap 10.4 eV (optical absorption edge)."], "structure": {"cell": {"a": 5.06, "c": 10.295}, "sites": [["Li", "2c", "1/3", "2/3", 0.25], ["Sr", "2b", 0, 0, 0], ["Al", "2d", "2/3", "1/3", 0.25], ["F", "12i", 0.029, 0.3862, 0.6491]], "relaxed_in": "r²SCAN", "starting_structure": "a calculated one from the Materials Project"}, "ground_state": {"method": "r²SCAN", "program": "dft", "energy_above_hull_meV_per_atom": 0, "band_gap_eV": 8.35, "magnetic_order": "none"}, "notes_on_the_results": {"notes": ["Spin–orbit coupling doesn't change the gap in r²SCAN on this structure, and so is taken not to change HSE06's."], "on_the_method": {"known_error": "In our tests on 19 halides to which it gave over 6 eV, HSE06 was 2 eV narrower than the measured gap on average."}}, "run_times": {"this_property": ["HSE06 single point with band energies (18 atoms, 32 k-points, bands at 1 k-point): 18 s on 16 vCPUs (AMD EPYC).", "r²SCAN+SOC single point with band energies (18 atoms, 48 k-points, with a search for the band edges over many further k-points): 14 s on 16 vCPUs (AMD EPYC).", "Together these used 8.5 vCPU-minutes.", "Of these, the runs added for a study of the band edges with spin–orbit coupling (methods run: r²SCAN+SOC) used 3.7 vCPU-minutes.", "A calculation may also rest on runs that weren't added for it."]}}